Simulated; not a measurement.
{"formula": "Ag2GaAlO4", "space_group": "I-4", "property": "elastic stiffness", "method": {"name": "r²SCAN, from the stresses under strains of about 1% with the atoms relaxed, at 0 K", "program": "dft", "known_error": "In our tests of r²SCAN on semiconductors and insulators without moments, the bulk modulus was typically 6% from the measured one (167 crystals), and the shear modulus 4%, mostly too high (57)."}, "notes": ["The constants are the independent ones, in Voigt's notation, with x along a and y in the plane of a and b.", "The first three moduli are a polycrystal's, as Hill's means of Reuss's and Voigt's bounds, and they give the sound speeds and the Debye temperature. The hydrostatic bulk modulus is a single crystal's, in the limit of zero pressure. The minimum conductivity is Cahill's estimate of what vibrations alone would carry in the same solid fully disordered, at high temperature, and isn't the crystal's.", "An elastically stable crystal can still have unstable vibrations.", "The remaining notes are on the crystal's structure and ground state.", "r²SCAN puts Cu's and Ag's filled d levels too high, so such a compound's gap is typically 0.8 to 1.5 eV too narrow, and can close."], "values": {"bulk_modulus_GPa": 120, "shear_modulus_GPa": 21.2, "young_modulus_GPa": 60.0, "poisson_ratio": 0.42, "elastically_stable": true, "elastic_constants_GPa": {"C11": 157, "C12": 121, "C13": 106, "C33": 125, "C44": 18.3, "C66": 39.8, "C16": -1.4}, "density_g_per_cm3": 5.97, "hydrostatic_bulk_modulus_GPa": 118, "bulk_modulus_bounds_GPa": [118, 123], "shear_modulus_bounds_GPa": [20.0, 22.4], "universal_anisotropy_index": 0.64, "bulk_over_shear_modulus": 5.68, "young_moduli_along_x_y_z_GPa": [53.1, 53.1, 43.7], "linear_compressibilities_along_x_y_z_per_TPa": [1.52, 1.52, 5.44], "longitudinal_sound_speed_km_per_s": 4.99, "transverse_sound_speed_km_per_s": 1.88, "mean_sound_speed_km_per_s": 2.14, "debye_temperature_K": 270, "minimum_lattice_thermal_conductivity_W_per_m_K": 0.88}, "structure": {"cell": {"a": 5.042, "c": 8.234}, "sites": [["Ag", "2a", 0, 0, 0], ["Ag", "2c", 0, 0.5, 0.25], ["Ga", "2b", 0, 0, 0.5], ["Al", "2d", 0, 0.5, 0.75], ["O", "8g", 0.1529, 0.2563, 0.6285]], "relaxed_in": "r²SCAN", "starting_structure": "a calculated one from the Alexandria database"}, "ground_state": {"method": "r²SCAN", "program": "dft", "energy_above_hull_meV_per_atom": 90, "magnetic_order": "none"}, "run_times": {"this_property": ["r²SCAN relaxation in a fixed cell for the elastic constants, 5 runs (8 atoms, 8×8×8 k-mesh): from 9 s (2 steps) to 39 s (5 steps) on 16 vCPUs (AMD EPYC), summing to 2.1 min.", "r²SCAN single point for the elastic constants (8 atoms, 8×8×8 k-mesh): 13 s on 4 vCPUs (AMD EPYC).", "Together these used 35 vCPU-minutes."]}}